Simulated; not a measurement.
{"series": "PtI2* → PtI* + I*, on the clean faces of conductors", "what_changes": "the face", "about": "These values are gathered from the members' own records, and the series may have further members that aren't given here. A pair of members is compared in the methods that have both. The methods disagree on it if two put it in opposite orders, each by more than any stated margin, and it's otherwise too close to tell if one is within that margin. Signs are counted likewise. A percentage is null where the mean size is within the margin. Agreement between methods doesn't show that they're right.", "quantities": [{"quantity": "the reaction's energy, in eV", "methods_and_checks": ["Plane-wave PAW DFT. rev-vdW-DF2 made the structures and vibrations, from starts that learned potentials proposed, and r²SCAN+rVV10, optB88-vdW and RPBE are single points on those structures. optB88-vdW is close kin to rev-vdW-DF2, so their agreement shows little, and RPBE has no dispersion, so it binds large fragments too weakly. A star marks what is adsorbed. Each fragment is alone in its cell on a clean face, where a film that grows is crowded and rough. Energies are electronic, with no zero-point energy unless they say so. Against 9 binding energies of H, O and small molecules on Ru, Rh and Ir, derived from measurements, the mean absolute error was 0.33 eV (29% of the mean size) in rev-vdW-DF2, 0.49 (43%) in r²SCAN+rVV10, 0.33 (29%) in optB88-vdW and 0.29 (25%) in RPBE. In rev-vdW-DF2, all of them were too strong. RPBE's error is mostly that of NH₃ and two alkanes, which it binds too weakly or not at all. In rev-vdW-DF2, 7 differences between them of over 0.2 eV (0.61 on average) were 25% off, and 100% had the right sign. So rev-vdW-DF2 missed our pass mark (0.2 eV and 25%, with differences under 50% off and 85% right in sign). Trends between faces are barely tested. No measured case had a halogen, a precursor or a large ligand, or was on Mo or a compound. In all 26 whole reactions that were checked against tabulated enthalpies (of metal halides, carbonyls and RuO₄), all four methods put the way from the gaseous precursor to the film too far uphill, by a mean 1.6 to 1.9 eV a molecule (47% to 57% of the mean size). Their spread doesn't show this error, and how it's shared among the steps is unknown."], "members": [{"member": "Pt(111)", "rev-vdW-DF2": 0.0, "r²SCAN+rVV10": -0.11, "optB88-vdW": 0.06, "RPBE": 0.08}, {"member": "PtSi(011)", "rev-vdW-DF2": -0.06, "r²SCAN+rVV10": -0.09, "optB88-vdW": -0.05, "RPBE": -0.48}], "agreement": {"margin": 0.05, "all methods but RPBE": {"on_each_member's_sign": {"agree": 0, "disagree": 1, "too_close_to_tell": 1}, "on_each_pair's_order": {"agree": 0, "disagree": 0, "too_close_to_tell": 1}}, "all methods": {"on_each_member's_sign": {"agree": 0, "disagree": 1, "too_close_to_tell": 1}, "on_each_pair's_order": {"agree": 0, "disagree": 0, "too_close_to_tell": 1}}, "r²SCAN+rVV10 against rev-vdW-DF2": {"on_each_member's_sign": {"agree": 1, "disagree": 0, "too_close_to_tell": 1}, "on_each_pair's_order": {"agree": 0, "disagree": 0, "too_close_to_tell": 1}, "mean_difference": -0.07, "mean_absolute_difference_as_percent_of_the_mean_size": null, "mean_absolute_difference_in_changes_between_members_as_percent_of_their_mean_size": 133.3}, "optB88-vdW against rev-vdW-DF2": {"on_each_member's_sign": {"agree": 0, "disagree": 0, "too_close_to_tell": 2}, "on_each_pair's_order": {"agree": 1, "disagree": 0}, "mean_difference": 0.035, "mean_absolute_difference_as_percent_of_the_mean_size": null, "mean_absolute_difference_in_changes_between_members_as_percent_of_their_mean_size": 83.3}, "RPBE against rev-vdW-DF2": {"on_each_member's_sign": {"agree": 1, "disagree": 0, "too_close_to_tell": 1}, "on_each_pair's_order": {"agree": 1, "disagree": 0}, "mean_difference": -0.17, "mean_absolute_difference_as_percent_of_the_mean_size": null, "mean_absolute_difference_in_changes_between_members_as_percent_of_their_mean_size": 833.3}}}, {"quantity": "the barrier, as the rise from the reactants to the highest of them, the top and the products, in eV", "methods_and_checks": ["Plane-wave PAW DFT. rev-vdW-DF2 made the structures and vibrations, from starts that learned potentials proposed, and r²SCAN+rVV10, optB88-vdW and RPBE are single points on those structures. optB88-vdW is close kin to rev-vdW-DF2, so their agreement shows little, and RPBE has no dispersion, so it binds large fragments too weakly. A star marks what is adsorbed. Each fragment is alone in its cell on a clean face, where a film that grows is crowded and rough. Energies are electronic, with no zero-point energy unless they say so. Against 15 barriers of small molecules on Ru, Rh, Ir and NiAl, derived from measurements (three are those of functionals that match molecular beams, one of them RPBE), the mean absolute error was 0.41 eV (46% of the mean size) in rev-vdW-DF2, 0.50 (55%) in r²SCAN+rVV10, 0.35 (39%) in optB88-vdW and 0.16 (18%) in RPBE. On average rev-vdW-DF2 put the 7 from the gas 0.56 eV (77%) too low, the 5 splittings on the surface 0.29 eV (31%) too low and the 3 recombinations 0.28 eV (22%) too high. In rev-vdW-DF2, 29 differences between them of over 0.2 eV (0.87 on average) were 58% off, and 86% had the right sign. So rev-vdW-DF2 missed our pass mark (0.2 eV and 25%, with differences under 50% off and 85% right in sign). RPBE met it. Trends between faces are barely tested. No measured case had a halogen, a precursor or a large ligand, or was on Mo or a silicide. In all 26 whole reactions that were checked against tabulated enthalpies (of metal halides, carbonyls and RuO₄), all four methods put the way from the gaseous precursor to the film too far uphill, by a mean 1.6 to 1.9 eV a molecule (47% to 57% of the mean size). Their spread doesn't show this error, and how it's shared among the steps is unknown."], "members": [{"member": "Pt(111)", "rev-vdW-DF2": 0.27, "r²SCAN+rVV10": 0.25, "optB88-vdW": 0.29, "RPBE": 0.34}, {"member": "PtSi(011)", "rev-vdW-DF2": 0.23, "r²SCAN+rVV10": 0.23, "optB88-vdW": 0.28, "RPBE": 0.19}], "agreement": {"margin": 0.05, "all methods but RPBE": {"on_each_member's_sign": {"agree": 2, "disagree": 0}, "on_each_pair's_order": {"agree": 0, "disagree": 0, "too_close_to_tell": 1}}, "all methods": {"on_each_member's_sign": {"agree": 2, "disagree": 0}, "on_each_pair's_order": {"agree": 0, "disagree": 0, "too_close_to_tell": 1}}, "r²SCAN+rVV10 against rev-vdW-DF2": {"on_each_member's_sign": {"agree": 2, "disagree": 0}, "on_each_pair's_order": {"agree": 0, "disagree": 0, "too_close_to_tell": 1}, "mean_difference": -0.01, "mean_absolute_difference_as_percent_of_the_mean_size": 4.0, "mean_absolute_difference_in_changes_between_members_as_percent_of_their_mean_size": null}, "optB88-vdW against rev-vdW-DF2": {"on_each_member's_sign": {"agree": 2, "disagree": 0}, "on_each_pair's_order": {"agree": 0, "disagree": 0, "too_close_to_tell": 1}, "mean_difference": 0.035, "mean_absolute_difference_as_percent_of_the_mean_size": 14.0, "mean_absolute_difference_in_changes_between_members_as_percent_of_their_mean_size": null}, "RPBE against rev-vdW-DF2": {"on_each_member's_sign": {"agree": 2, "disagree": 0}, "on_each_pair's_order": {"agree": 0, "disagree": 0, "too_close_to_tell": 1}, "mean_difference": 0.015, "mean_absolute_difference_as_percent_of_the_mean_size": 22.0, "mean_absolute_difference_in_changes_between_members_as_percent_of_their_mean_size": null}}}]}